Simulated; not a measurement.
{"formula": "ScSnF5", "space_group": "Immm", "property": "band gap under pressure", "method": {"name": "r²SCAN, from cells of slightly less and more volume with the shape and atoms relaxed, at 0 K", "program": "dft", "known_error": "In our tests of r²SCAN on nine mostly stiff crystals without moments, the gap's dE/d ln V was on average 1.0 eV from the measured one and its dE/dP 7 meV per GPa, though a soft crystal's error per GPa can be many times that."}, "notes": ["The slopes leave out spin–orbit coupling, which can change them.", "The remaining notes are on the crystal's structure and ground state.", "The gap of a halide in r²SCAN is typically 25 to 35% too narrow, by our tests."], "values": {"gap_slope_with_pressure_meV_per_GPa": -92.3, "gap_slope_with_log_volume_eV": 6.08, "least_direct_gap_slope_with_log_volume_eV": 3.28, "hydrostatic_bulk_modulus_GPa": 65.9}, "structure": {"cell": {"a": 4.061, "b": 6.951, "c": 8.573}, "sites": [["Sc", "2a", 0, 0, 0], ["Sn", "2c", 0.5, 0.5, 0], ["F", "2b", 0, 0.5, 0.5], ["F", "4g", 0, 0.2931, 0], ["F", "4i", 0, 0, 0.232]], "relaxed_in": "r²SCAN", "starting_structure": "a calculated one from the Alexandria database"}, "ground_state": {"method": "r²SCAN", "program": "dft", "energy_above_hull_meV_per_atom": 91, "band_gap_eV": 3.38, "band_gap_with_spin_orbit_eV": 3.34, "magnetic_order": "none"}, "notes_on_the_results": {"notes": ["With 2% less and more volume (steps of 0.02 in ln V), and the shape and atoms relaxed, the pressure changes by +1.37 and −1.26 GPa, which is a bulk modulus of 65.9 GPa. Each 1% of volume changes a by 0.16%, b by 0.59% and c by 0.24%.", "The r²SCAN gap changes by −124 meV when squeezed and by +119 meV when stretched, so dE/d ln V is 6.08 eV and dE/dP is −92.3 meV per GPa.", "The least direct gap changes by −67 meV when squeezed and by +64 meV when stretched, so its dE/d ln V is 3.28 eV and its dE/dP is −49.8 meV per GPa."]}, "run_times": {"this_property": ["r²SCAN relaxation in a fixed cell, 6 runs (7 atoms, 360 k-points): from 4 s (1 step) to 7 s (4 steps) on 16 vCPUs (AMD EPYC), summing to 29 s.", "r²SCAN single point with band energies, 3 runs (7 atoms): from 7 s (80 k-points, bands at 55 k-points) to 12 s (96 k-points, bands at 55 k-points) on 4 vCPUs (Intel Xeon), summing to 26 s.", "Together these used 9.5 vCPU-minutes."]}}